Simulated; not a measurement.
{"formula": "Pm2Sm3PuN6", "space_group": "C2/m", "property": "magnetic ground state among collinear orders", "method": {"name": "r²SCAN", "program": "our DFT code", "known_error": "On compounds of Ce, Yb and the actinides in our tests, it told rightly whether a magnet has a net moment or is an antiferromagnet in 29 of 41, and gave moments to 30 of 43 that have no magnetic order."}, "notes": ["The moments are spins alone, and a site's is that within a sphere whose radius is about 0.4 of its atom's shortest bond.", "A label such as N1 counts that element's sites, in the structure's order.", "The values with spin–orbit coupling rest on a further run, with no atom moved and the spins started along c. All the others leave it out. That run, and the one without it on the same k-points, are VASP's in r²SCAN, since our DFT code can't add it with our PAW files that hold 4f electrons in the core. VASP's hold them there too. A small change in an actinide's spin doesn't show that the coupling matters little.", "The polarisation is averaged over about 0.1 eV.", "Pm and Sm are calculated as trivalent, with their 4f electrons held in the core, so those moments and levels are left out. Their PAW files are pslibrary's, regenerated with an added f projector that was set by agreement with VASP.", "A partly filled 5f shell has several states in r²SCAN, and a calculation can end in one that is up to 0.1 eV per atom above the lowest, with another gap and another ranking of the magnetic orders. In our tests, r²SCAN's volumes for metals with moments on plutonium ran from 6% too small to 10% too large.", "The moments on plutonium are the spins alone, without the orbital moment, which opposes the spin and is usually as large or larger. The real moments on plutonium, and their order, may be quite different, and in many such metals they vanish.", "DFT can miss strong correlation in the 5f bands of plutonium, so the real states at the Fermi level may be quite different.", "The ground state's values with spin–orbit coupling are our DFT code's without it, plus the changes that VASP finds in r²SCAN, since our DFT code can't add it with our PAW files that hold 4f electrons in the core.", "r²SCAN can give a metal moments that are too large, or that the real one lacks, and can choose the wrong order."], "caution": "Some of these results are doubtful; see the notes after them.", "values": {"magnetic_order_without_4f_moments": "ferromagnetic", "kind_of_order_is_decided_in_this_method": false, "net_moment_without_4f_moments_μB_per_formula_unit": 4.42, "magnetisation_without_4f_moments_T": 0.27, "site_moments_without_4f_moments_μB": {"Pu": 3.97, "N1": -0.05, "N2": -0.05}, "spin_polarisation_at_fermi_level_percent_without_4f_moments": 61, "with_spin_orbit": {"sizes_of_spin_moments_without_4f_moments_μB": {"Pu": 3.85}, "net_spin_moment_without_4f_moments_μB_per_formula_unit": 4.25}, "without_it_on_the_same_k_points": {"sizes_of_spin_moments_without_4f_moments_μB": {"Pu": 4.01}, "net_spin_moment_without_4f_moments_μB_per_formula_unit": 4.39}, "list_of_orders": [{"order": "parallel spins", "energy_meV_per_magnetic_atom": 0}, {"order": "spins opposed in 1/4 of the Pu–Pu pairs at 6.18 Å and all at 7.14 Å", "energy_meV_per_magnetic_atom": 4.8}, {"order": "spins opposed in half of the Pu–Pu pairs at 6.18 Å and none at 7.14 Å", "energy_meV_per_magnetic_atom": 5.2}, {"order": "spins opposed in half of the Pu–Pu pairs at 6.18 Å and half at 7.14 Å", "energy_meV_per_magnetic_atom": 5.5}]}, "structure": {"cell": {"a": 6.181, "b": 10.702, "c": 6.182, "beta": 109.49}, "sites": [["Pm", "4g", 0, 0.1667, 0], ["Sm", "2c", 0, 0, 0.5], ["Sm", "4h", 0, 0.3342, 0.5], ["Pu", "2b", 0, 0.5, 0], ["N", "4i", 0.2604, 0, 0.2467], ["N", "8j", 0.2426, 0.3395, 0.2462]], "relaxed_in": "r²SCAN", "starting_structure": "a calculated one from the Alexandria database"}, "ground_state": {"method": "r²SCAN", "program": "our DFT code", "energy_above_hull_meV_per_atom": 0}, "notes_on_the_results": {"notes": ["By their coarse meshes of k-points, the list's energies can be several meV off.", "The magnetic order is undecided, since the lowest states are too close to rank with confidence. One of them has opposed spins and no net moment, and the values are for another.", "This is the lowest state found from seven collinear starts. The list's distances and energies, per Pu, are from rougher runs with fewer k-points, on the structure relaxed from parallel spins. With the full k-points, and relaxed only where that promised a gain, the best other state lies 1.3 meV per Pu higher. The list leaves out further states, from +8.3 up."]}}